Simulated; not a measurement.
{"formula": "Ca4GeN4", "space_group": "P2_1/c", "property": "point defect", "of": {"defect": "N on Ge's site"}, "method": {"name": "r²SCAN supercell at one k-point, searched from several starting structures in PBEsol, corrected for its size, and set against HSE06's band edges", "program": "VASP 6.6.1, with our DFT code for the band edges and the permittivity, and pydefect 0.10.1 for the correction"}, "notes": ["Charges from +1 to −3 were calculated, in a supercell of 72 atoms whose images lie 11.0 Å apart. There, at one mean-value k-point, away from Γ, VASP relaxed 24 defect structures with PBEsol, and then, with r²SCAN, the best at each charge that the defect held. A relaxation stops, often at its first step in the second functional, once it is predicted to gain under 4 meV more in the first or 8 meV in the second, and that gain is counted. One that runs out of steps may have up to 50 meV left. The size correction (after Kumagai and Oba) uses a static permittivity of 13.9 to 17.0 by axis.", "N₂ is taken as no richer than at 1000 K and 1 bar, and all else is at 0 K.", "The remaining notes are on the crystal's structure and ground state.", "The gap in r²SCAN is typically 20 to 30% too narrow, by our tests."], "caution": "Some of these results are doubtful; see the notes after them.", "values": {"host_band_gap_eV": 2.46, "stable_charges": null, "transition_levels": [{"charges": "+1/-1", "above_valence_band_eV": 1.65, "below_conduction_band_eV": 0.81}, {"charges": "-1/-2", "above_valence_band_eV": 2.31, "below_conduction_band_eV": 0.14}], "formation_energy_with_fermi_level_at_valence_band_top_eV": {"+1": 2.69, "-1": 5.99, "-2": 8.3, "-3": 11.21}, "formation_energy_with_fermi_level_in_mid_gap_eV": 3.91, "growth_for_these_energies": {"favours_the_defect": "most", "chemical_potentials_from_elements_at_0_K_eV": {"N": -1.03, "Ge": -1.2}, "in_equilibrium_with": ["N₂ gas at 1000 K and 1 bar", "solid Ca₇GeN₆ from the Materials Project"]}, "opposite_growth": {"chemical_potentials_from_elements_at_0_K_eV": {"N": -1.28, "Ge": -0.84}, "in_equilibrium_with": ["solid Ca₃GeN₃ from OQMD", "solid Ca₇Ge₃N₂ from Alexandria"], "adds_to_formation_energy_eV": 0.61}, "unpaired_electrons": {"+1": 0, "-1": 0, "-2": 1}}, "structure": {"cell": {"a": 9.232, "b": 6.027, "c": 11.107, "beta": 116.35}, "sites": [["Ca", "4e", 0.0476, 0.0766, 0.3793], ["Ca", "4e", 0.155, 0.0837, 0.1547], ["Ca", "4e", 0.3533, 0.656, 0.2303], ["Ca", "4e", 0.4222, 0.2443, 0.4557], ["Ge", "4e", 0.2304, 0.6405, 0.4473], ["N", "4e", 0.0884, 0.7466, 0.5144], ["N", "4e", 0.1643, 0.0846, 0.8135], ["N", "4e", 0.3024, 0.612, 0.8839], ["N", "4e", 0.4036, 0.5188, 0.6096]], "relaxed_in": "r²SCAN", "starting_structure": "a measured one from the Crystallography Open Database"}, "ground_state": {"method": "r²SCAN", "program": "our DFT code", "energy_above_hull_meV_per_atom": 0, "magnetic_order": "none"}, "notes_on_the_results": {"notes": ["Aligned by the mean electrostatic potential, HSE06's valence-band top lies 0.52 eV below r²SCAN's, and its conduction-band bottom 0.10 eV above r²SCAN's, whose gap is 1.84 eV with the supercell's settings. Unless it is said below, a deep level stays put while those edges move, so its depth changes by that edge's shift.", "The level (+1/−1) takes more than one electron at once (negative U), and there the charge 0 lies 0.29 eV higher with its electron self-trapped (and its self-interaction taken out).", "At a charge of +1, it has 3 N at 1.36 Å, where Ge had 4 N at 1.88 to 1.95 Å (of which 1 N is now 2.93 Å away), and lies 0.6 Å off the site, and one N atom has moved 0.8 Å towards the defect's site. At a charge of −1, it has 2 N at 1.34 Å, where Ge had 4 N at 1.88 to 1.95 Å (of which 2 N are now 2.96 to 3.97 Å away), and lies 1.9 Å off the site, and one Ca atom has moved 2.3 Å towards the defect's site. At a charge of −2, with one unpaired electron and 63% of the atoms' spin on two N, it has 2 N at 1.41 Å, where Ge had 4 N at 1.88 to 1.95 Å (of which 2 N are now 3.06 to 4.10 Å away), and lies 2.0 Å off the site, and one Ca atom has moved 2.4 Å towards the defect's site.", "The following capture's numbers are only for information, and aren't settled, since one of its two states is never stable. At a charge of 0 the defect can capture a hole from the valence-band top, which frees 1.94 eV. The atoms then move, by 1.4 amu^½ Å in mass-weighted distance, and give 0.60 eV to phonons, so the emission peaks at 1.34 eV. Of that relaxation, 0.22 eV is the correction for the cell's size, mostly for the ions' polarisation beyond it. The motion and its forces are only those within the cell. By the forces that set off that motion, the phonons' mean energy is 80 meV, and so the Huang–Rhys factor is 7.6. That makes the band 0.52 eV wide at half its height in the cold, and 0.54 eV at 300 K. The two states' parabolas cross 0.74 eV up, which is the classical barrier to capture without light. Any error in HSE06's gap passes into these energies. This capture is at the level (+1/0), 1.94 eV above the valence-band top and 0.52 eV below the conduction-band bottom. That isn't among the levels above, since the state at a charge of 0 misses being stable by 0.29 eV where it comes nearest. In that state the electron traps itself. 38% of its orbital is on one N, with 36% in all on three more N nearby. The first N's 3 bonds to N, of 1.36 Å, lengthen by 0.05 Å.", "That near the conduction-band bottom, and at so high a charge, (−1/−2) may not lie in the gap at all, given the error of the correction for the cell's size.", "A separate search, for the crystal's doping limits, found this defect lower, with a formation energy at the valence-band top of 1.20 eV at a charge of +4, 1.35 eV at +3 and 2.36 eV at +2. So which charges are stable isn't settled, nor is any level or energy that this undercuts.", "These numbers aren't settled, and are only for information. The charges that came out stable are +1, −1 and −2.", "With the Fermi level at the valence-band top, the formation energy is 4.63 eV at a charge of 0. By these runs that charge is never stable.", "At a charge of −2 it has moved so far that it is really an interstitial beside a vacancy. Only the nearest neighbours are listed, so longer bonds may be left out. HSE06 often makes so wide a gap too narrow, by a few tenths of an eV or, in the widest, by over 2 eV, so levels may lie further from one edge or both than is given, and one just inside the true gap may be missed. The edges' error also passes into the formation energies of charged states, and of those with a shallow or localised carrier."], "on_the_method": {"known_error": "This sort of defect wasn't checked systematically, but donors' levels deeper than 0.1 eV were 0.4 eV from measured ones on average, and anion vacancies' 0.6 eV; formation energies were 0.5 eV off for Schottky and Frenkel pairs, nearly all in halides, and a like calculation of neutral oxygen vacancies was 0.8 eV off."}}, "run_times": {"this_property": ["Our DFT code, r²SCAN single point (36 atoms, 16 k-points): 25 s on 4 vCPUs (Intel Xeon 6975P-C).", "Our DFT code, HSE06 single point (36 atoms, 16 k-points): 2.5 min on 32 vCPUs (Intel Xeon).", "Our DFT code, r²SCAN single point with band energies (36 atoms, 50 k-points, bands at 4 k-points): 47 s on 4 vCPUs (Intel Xeon 6975P-C).", "Our DFT code, r²SCAN DFPT Γ-point phonons, permittivity and Born charges with their ground state (36 atoms, 36 k-points, further k-points of its own for the field's response): 10 s on one H100 GPU.", "pydefect, finite-size charge corrections, 32 runs: 2 to 3 s each on 4 vCPUs, summing to 81 s.", "Its runs, timed or not, include those on the perfect crystal, and any on an element, but not those behind its hull of competing phases."]}}